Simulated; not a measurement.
{"formula": "InHCl", "space_group": "I4/mmm", "property": "orbital make-up of the electronic states", "method": {"name": "r²SCAN+rVV10, with Löwdin's projections of the states", "program": "our DFT code", "known_error": "In our tests on 61 crystals, our DFT code and VASP agreed within 0.05 eV on a centre and 1 point on a share nine times in ten, but another choice of orbitals often changes a share by 10 to 60% of itself, and typically moves a centre by 0.1 eV, or by 0.3 for an early metal's d and 0.7 for a metal's p."}, "notes": ["Our DFT code projects the states on free atoms' orbitals, made orthogonal by Löwdin's method, and our own script averages over energy, so counts and shares are approximate.", "A shell's centre is the mean energy of the middle 80% of its filled states, over all its element's atoms, and its marks are the means around their 10% and 90% points. Its count includes its share of the bonds, so a formally empty shell has one too.", "Energies are from the valence-band top, and states are counted down to −12 eV, or −17 for In 5s, In 5p and Cl 3p. A shell may have gaps between its marks, so its centre is a mean and needn't be a level. Weight in a distant band can pull a mark far out, and the centre too.", "The shares of the highest filled and the lowest empty state are means over any states that are degenerate with them. Those within 0.3 eV can differ, since a flatter band nearby can outweigh that state.", "The rest of the states lies in shells that aren't named, such as most elements' outer s, or in no orbital, as between the atoms.", "These states are calculated without spin–orbit coupling, which would split In 5p.", "The remaining notes are on the crystal's structure and ground state.", "The gap in r²SCAN+rVV10 is typically 20 to 30% too narrow, by our tests."], "values": {"filled_shells": {"In 5s": {"electrons_per_atom": 1.9, "centre_eV": -2.15, "lower_mark_eV": -4.9, "upper_mark_eV": -0.2}, "In 5p": {"electrons_per_atom": 0.9, "centre_eV": null, "lower_mark_eV": null, "upper_mark_eV": -0.5}, "H 1s": {"electrons_per_atom": 1.0, "centre_eV": -5.58, "lower_mark_eV": -5.8, "upper_mark_eV": -4.3}, "Cl 3p": {"electrons_per_atom": 5.4, "centre_eV": -2.9, "lower_mark_eV": -4.6, "upper_mark_eV": -1.2}}, "shares_within_0.3_eV_of_the_valence_band_top_percent": {"In 5s": 54, "Cl 3p": 36, "In 5p": 8, "the rest": 1}, "shares_within_0.3_eV_of_the_conduction_band_bottom_percent": {"In 5p": 81, "Cl 3p": 4, "H 1s": 2, "In 5s": 1, "the rest": 12}, "shares_of_the_highest_filled_state_percent": {"In 5s": 59, "Cl 3p": 32, "In 5p": 8, "the rest": 1}, "shares_of_the_lowest_empty_state_percent": {"In 5p": 81, "Cl 3p": 2, "H 1s": 2, "the rest": 15}}, "structure": {"cell": {"a": 4.221, "c": 16.441}, "sites": [["In", "4e", 0, 0, 0.139], ["H", "4e", 0, 0, 0.4773], ["Cl", "4e", 0, 0, 0.3099]], "relaxed_in": "r²SCAN+rVV10", "starting_structure": "a calculated one from the Alexandria database"}, "ground_state": {"method": "r²SCAN+rVV10", "program": "our DFT code", "energy_above_hull_meV_per_atom": 36, "magnetic_order": "none"}, "notes_on_the_results": {"notes": ["Part of In 5p lies far down, among the s bands, which pull its lower mark down to −15.1 eV, and can pull its centre too, which comes out at −4.39 eV, so neither is given as a value.", "The remaining notes are on the crystal's structure and ground state.", "The crystal's relaxation began in space group P-1 with 6 atoms in the primitive cell, and ended within 0.03 Å of the higher symmetry of space group I4/mmm."]}, "run_times": {"this_property": ["Our DFT code, r²SCAN+rVV10 single point with density of states (6 atoms, 108 k-points, 1,372-point k-mesh for the density of states): 18 s on 16 vCPUs (Intel Xeon)."]}}